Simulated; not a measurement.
{"formula": "V12FePt3", "space_group": "Pmmm", "property": "electric field gradients and quadrupole couplings", "method": {"name": "r²SCAN", "program": "dft", "known_error": "In our tests on 74 crystals, none a known magnet or with a U, 83 quadrupole couplings lay typically 10% from the measured ones, but small ones can be far off, and in four salts with nearly degenerate d orbitals Fe's Mössbauer splittings were mostly 1.6 to 3 times too large."}, "notes": ["Spin–orbit coupling is left out, which can move the gradients at and beside Pt. In our tests it moved some heavy elements' by next to nothing, and Bi's in Bi₂Se₃ by over half.", "The gradients are those of the magnetic state, whose order, uneven filling of the orbitals or slight distortion can give a site a gradient or an asymmetry that the structure's symmetry forbids.", "The remaining notes are on the crystal's structure and ground state.", "r²SCAN puts the magnetic metals Cr, Fe and Co too low in energy beside many of their compounds, so one that has been made can seem unstable, most of all where that element is among its competing phases.", "r²SCAN can give a metal moments that are too large, or that the real one lacks, and can choose the wrong order."], "caution": "Some of these results are doubtful; see the notes after them.", "structure": {"cell": {"a": 4.753, "b": 4.759, "c": 9.516}, "sites": [["V", "2m", 0, 0.255, 0], ["V", "2n", 0, 0.2512, 0.5], ["V", "2s", 0.5, 0, 0.1211], ["V", "2s", 0.5, 0, 0.3738], ["V", "4x", 0.2529, 0.5, 0.244], ["Fe", "1f", 0.5, 0.5, 0], ["Pt", "1h", 0.5, 0.5, 0.5], ["Pt", "2q", 0, 0, 0.2492]], "relaxed_in": "r²SCAN", "starting_structure": "a guess, made by putting other elements into another crystal's structure, and relaxing or resizing it with learned potentials"}, "values": {"sites": null}, "ground_state": {"method": "r²SCAN", "program": "dft", "energy_above_hull_meV_per_atom": 20, "magnetic_order": "antiferromagnetic"}, "notes_on_the_results": {"notes": ["The gradients are for atoms at rest. Vzz is the tensor's principal value of largest size, in 10²¹ V/m², and η its asymmetry. A site's number counts its element's sites in the structure's order. None is given as a value, since a gradient at Pt didn't settle.", "At Pt1, Vzz = +2.00 along c and η = 0.35.", "The gradient at Pt2 didn't settle, since its Vzz of about −0.02 changes by 0.08 on a coarser mesh of k-points.", "By Löwdin's projections, Pt1's d orbitals hold 8.78 electrons, and dxy + dx²−y² − (dxz + dyz)/2 − dz² is 0.00, with z along the axis of Vzz. These counts move charge from anions to cations, so they compare only between sites with like neighbours, and to about 0.03 electron. A positive imbalance makes Vzz more positive, but uneven p orbitals, which aren't counted, often outweigh it.", "Vzz at other sites: V1 +1.38, V2 −0.46, V3 +2.48, V4 +1.06, V5 +0.95, Fe −0.97.", "At another element's site that isn't called unsure, a coarser mesh of k-points may change the gradient by up to a quarter, or by 0.04 × 10²¹ V/m² where it is small."]}, "run_times": {"this_property": ["r²SCAN single point with electric field gradients, 2 runs (32 atoms, spin-polarised, 800 eV cutoff): 3.1 min (140 k-points) and 7.5 min (224 k-points) on 16 vCPUs (AMD EPYC).", "r²SCAN single point (32 atoms, 224 k-points, spin-polarised): 2.6 min on 16 vCPUs (AMD EPYC).", "Together these used 3.5 vCPU-hours."]}}